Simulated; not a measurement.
{"formula": "ScZr2In", "space_group": "I4/mmm", "property": "plasma frequency and Fermi velocity", "method": {"name": "r²SCAN", "program": "The DFT code and BoltzTraP2 26.3.1", "known_error": "In our tests on 28 metals, its plasma frequencies missed the measured ones by 13% in the median and were mostly too high, most of all in the magnets Fe and FeSn, at 1.7 and 2.6 times the measured."}, "notes": ["BoltzTraP2 interpolated the bands from 288 irreducible k-points. The sums over the Fermi surface are at 300 K, without spin–orbit coupling. The plasma frequency is Drude's, unscreened. All electrons are taken to have one mean free path λ, which isn't calculated. Correlations that make electrons heavier are left out.", "These are the figures of the magnetic order that is given, and can change much with that order."], "caution": "The crystal's structure or ground state is in some doubt; see the notes after the results.", "structure": {"cell": {"a": 4.367, "c": 9.447}, "sites": [["Sc", "2a", 0, 0, 0], ["Zr", "4d", 0, 0.5, 0.25], ["In", "2b", 0, 0, 0.5]], "relaxed_in": "r²SCAN", "starting_structure": "a calculated one from the Alexandria database"}, "values": {"plasma_frequency_eV": 3.33, "rms_fermi_velocity_1e5_m_per_s": 3.73, "resistivity_times_mean_free_path_1e-16_ohm_m2": 17.4, "lowest_plasma_frequency_eV": 2.16, "highest_plasma_frequency_eV": 3.78, "resistivity_times_mean_free_path_along_best_axis_1e-16_ohm_m2": 13.3, "resistivity_times_mean_free_path_along_worst_axis_1e-16_ohm_m2": 44.9}, "ground_state": {"method": "r²SCAN", "program": "dft", "energy_above_hull_meV_per_atom": 30, "magnetic_order": "antiferromagnetic"}, "notes_on_the_results": {"notes": ["The plasma frequency is 3.78 eV in the ab plane and 2.16 along c, with a root mean square of 3.33. On their own k-mesh, these sums have 0.69 states per eV and atom at the Fermi level.", "The resistivity times λ is 13.3 × 10⁻¹⁶ Ω m² in the ab plane and 44.9 along c, with a harmonic mean of 17.4.", "The remaining notes are on the crystal's structure and ground state.", "DFT often gives a metal weak moments that the real one lacks, so this one's may not be real."]}, "run_times": {"this_property": ["r²SCAN single point with band energies, 5 runs (8 atoms, 1,600 k-points, spin-polarised): from 31 s (bands at 288 k-points) to 50 s (bands at 126 k-points) on 16 vCPUs (AMD EPYC), summing to 3.6 min.", "BoltzTraP2, band interpolation and Boltzmann transport, 3 runs (8 atoms, 10 bands): from 3 s (56 irreducible k-points) to 4 s (288 irreducible k-points) on 4 vCPUs (AMD EPYC), summing to 10 s.", "Together these used 58 vCPU-minutes."]}}